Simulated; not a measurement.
{"formula": "Mn2TaAl", "space_group": "P4/mmm", "property": "electric field gradients and quadrupole couplings", "method": {"name": "r²SCAN", "program": "dft", "known_error": "In our tests on 74 crystals, none a known magnet or with a U, 83 quadrupole couplings lay typically 10% from the measured ones, but small ones can be far off, and in four salts with nearly degenerate d orbitals Fe's Mössbauer splittings were mostly 1.6 to 3 times too large."}, "notes": ["The gradients are for atoms at rest. Vzz is the tensor's principal value of largest size. A coupling is the size of eQVzz/h, for the isotope's tabulated quadrupole moment Q (Stone, IAEA, INDC(NDS)-0833, 2021).", "Spin–orbit coupling is left out, which can move the gradients at and beside Ta. In our tests it moved some heavy elements' by next to nothing, and Bi's in Bi₂Se₃ by over half.", "The gradients are those of the magnetic state, whose order, uneven filling of the orbitals or slight distortion can give a site a gradient or an asymmetry that the structure's symmetry forbids. Where it makes a site's atoms differ, the largest is given. An NQR line leaves out the hyperfine field of that order, which would split it.", "The remaining notes are on the crystal's structure and ground state.", "The magnetic orders were compared without spin–orbit coupling, which is strong on Ta, and can change which is lowest.", "r²SCAN can give a metal moments that are too large, or that the real one lacks, and can choose the wrong order.", "r²SCAN's large moments on Mn made several metals' volumes over 5% too large in our tests."], "caution": "Some of these results are doubtful; see the notes after them.", "structure": {"cell": {"a": 3.169, "c": 5.915}, "sites": [["Mn", "2g", 0, 0, 0.2488], ["Ta", "1c", 0.5, 0.5, 0], ["Al", "1d", 0.5, 0.5, 0.5]], "relaxed_in": "r²SCAN", "starting_structure": "a calculated one from the Open Quantum Materials Database"}, "values": {"sites": {"Mn": {"Vzz_1e21_V_per_m2": -0.81, "asymmetry": 0.0, "isotope": "55Mn", "quadrupole_coupling_size_MHz": 6.43, "highest_NQR_line_MHz": 1.93}, "Ta": {"Vzz_1e21_V_per_m2": 10.1, "asymmetry": 0.0, "isotope": "181Ta", "quadrupole_coupling_size_MHz": 777, "highest_NQR_line_MHz": 167}, "Al": {"Vzz_1e21_V_per_m2": -1.67, "asymmetry": 0.0, "Vzz_axis": "along c (towards a neighbouring Ta)", "isotope": "27Al", "quadrupole_coupling_size_MHz": 5.93, "highest_NQR_line_MHz": 1.78}}}, "ground_state": {"method": "r²SCAN", "program": "dft", "energy_above_hull_meV_per_atom": 82, "magnetic_order": "ferrimagnetic", "kind_of_order_is_decided_in_this_method": false}, "notes_on_the_results": {"notes": ["By Löwdin's projections, Al's p orbital along the axis of Vzz holds 1.00 electrons, and the two across it 0.85 each on average. These counts move charge from anions to cations, so they compare only between sites with like neighbours, and to about 0.03 electron. In our tests an imbalance of under 0.2 electron followed the gradient poorly.", "At Mn and Ta, a coarser mesh of k-points may change the gradient by up to a quarter, or by 0.04 × 10²¹ V/m² where it is small.", "The remaining notes are on the crystal's structure and ground state.", "Another structure of this formula, one from the Materials Project in space group Fm-3m, lies 58 meV per atom below the crystal.", "The magnetic order is undecided, since the lowest states are too close to rank with confidence."]}, "run_times": {"this_property": ["r²SCAN single point with electric field gradients, 2 runs (4 atoms, spin-polarised): 31 s (6,498 k-points) and 65 s (16,250 k-points) on 16 vCPUs (Intel Xeon).", "r²SCAN single point (4 atoms, 3,600 k-points, spin-polarised): 2.1 min on 4 vCPUs (Intel Xeon).", "Together these used 34 vCPU-minutes."]}}